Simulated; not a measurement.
{"property": "XPS core-level shifts at a defect", "host": "zinc-blende AlAs", "formula": "AlAs", "space_group": "F-43m", "defect": "Si on a site of Al", "symbol": "Si_Al(+1)", "charge": 1, "series": ["Core-level shifts of the host's atoms around a guest on a site of Al in zinc-blende AlAs"], "method": "Every value is calculated by DFT, and not measured, in the plane-wave PAW program VASP 6.6.1. The cell has 216 sites, on a lattice from r²SCAN in our DFT code, with one mean-value k-point, a cutoff of 320 eV and the PAW files Al_GW, As_GW and Si_GW. The start is the lowest state of this charge in an earlier search of many sites, shapes and spins, in r²SCAN and HSE06. Its relaxation is in the meta-GGA r²SCAN, as a closed shell. That state's bonds, charges and core levels are used to choose at most three atoms, within 5.5 Å of the defect. On that structure, r²SCAN, the screened hybrid HSE06 and the GGA PBEsol give each one's binding energy as the difference of two total energies (ΔSCF), without and with a whole core hole. Its electron leaves the cell, the valence electrons relax, and the atoms and the other core electrons are held. The hole has no spin, and there is no spin–orbit coupling. Such an energy holds a constant of the PAW file, so only its shift is given, from a reference in the same supercell. Our own code aligns each cell with the perfect one by its far atoms' core levels, and takes out the potential of a charged defect's images, as Kumagai and Oba's point charges (Phys. Rev. B 89, 195205) in the crystal's calculated static permittivity. Bader charges are from critic2, with the smooth valence density summed in the whole density's basins, so they can differ from all-electron ones. The warm-ups start from neutral atoms' density, which in a charged cell draws a harmless warning from VASP's mixer (BRMIX).", "definitions": "A positive shift is to a higher binding energy. It's that between two peaks of one sample, with one Fermi level, in the limit of few defects. A defect that moves the Fermi level also moves all the peaks together, which isn't counted. A charged defect's own potential is counted, with no screening by free carriers or by a nearby defect of the other sign. The initial-state part is from the Kohn–Sham core level in the ground state, and the screening part is the rest, which is negative where the electrons screen the hole better than at the reference. The final state is the one that an SCF with a closed shell reached, and there are no satellites, widths or intensities. Few atoms lie beside a dilute defect, so a shift doesn't show that its peak could be seen. A small v is a vacancy.", "lab_check": "This method missed its lab check, whose mark was a mean miss of 25%. On 36 shifts of a host's atom with one or two known bonds changed, r²SCAN's mean miss was 0.63 eV, or 56% of the measured shifts' mean size (59% in HSE06 and 52% in PBEsol). Of the 34 that were measured at 0.3 eV or more, it gave 33 the right sign and 1 almost no shift, but it gave the smaller shift of Si–H in silicon the wrong sign. All are lines of O, C, Si, Ge or As, so no metal's line was checked, and none was measured at a lone defect in a bulk crystal. They are of the same bond at a surface, at an interface or in a film, where its strain, screening and charge differ. Our shift was too large in 13 of the 14 where our defect was charged (mostly O–H), and too small in 15 of the 22 where it was neutral. On 6 shifts between two forms of a guest, mostly in heavily doped or implanted samples, r²SCAN's mean miss was 2.55 eV (89%), with every sign right. Most of that miss is from two shifts in SiO₂ between forms of opposite charge, which it made about 2.5 times too large.", "known_error": "In our tests in r²SCAN, a cell about twice as large moved 35 shifts at 16 charged defects by a mean 0.02 eV (1.5% of their mean size) and at most 0.08, and 12 shifts at 6 neutral ones by a mean 0.04 eV (6%) and at most 0.15, at a deep defect in silicon. A cutoff of 600 eV with harder PAW files for the light elements moved 20 shifts by a mean 0.01 eV (0.7%). Like atoms' core levels in the perfect cells differ by up to 0.04 eV, and mostly by under 0.01, so a shift of under 0.1 eV means little. Searching 61 defects again, with three times the random moves, found a lower state at 7 of their 183 stable charges (4%).", "notes": ["Si's own line isn't given, as this defect is the reference for Si's other forms in this crystal.", "With one k-point, atoms that should be alike beside a deep defect in silicon can differ in their places and shifts, and the most shifted of them is the one given. This host has shown the same error.", "This PAW file for As freezes the shallow 3d shell that holds the hole, which can put its shifts off, above all beside O or F. ", "In our tests on a few gas molecules, the frozen core of this PAW file for Al put two Al 2p shifts a mean 0.15 eV (12%) off all-electron ΔSCF's in PySCF."], "lines": [{"line": "As 3d", "atom": "As2", "which": "the As whose bonds the defect changes most, or one of several such, which is on or near a site of its own, 2.4 Å from the nearest part of the defect", "neighbours_in_r²SCAN": "1 Si at 2.40 Å and 3 Al at 2.50 Å", "against": "the line of As in the perfect crystal", "shift_eV": {"r²SCAN": 0.76, "HSE06": 0.76, "PBEsol": 0.69}, "agreement_between_methods": "The three methods agree on the sign. They span 0.07 eV, or 10% of their mean size.", "parts_in_r²SCAN_eV": {"initial_state": 0.83, "screening": -0.07}, "alignment_and_images_included_in_r²SCAN_eV": 0.23, "reference_sites_in_r²SCAN": [{"neighbours": "4 Al at 2.46 Å", "Bader_charge_e": -1.99}]}, {"line": "Al 2p", "atom": "Al12", "which": "of the Al at and around the defect, the one with the largest initial-state shift, which is on or near a site of its own, 4.0 Å from the nearest part of the defect", "neighbours_in_r²SCAN": "4 As at 2.45 to 2.50 Å", "against": "the line of Al in the perfect crystal", "shift_eV": {"r²SCAN": 0.35, "HSE06": 0.35, "PBEsol": 0.33}, "agreement_between_methods": "The three methods agree on the sign. They span 0.02 eV, or 6% of their mean size.", "parts_in_r²SCAN_eV": {"initial_state": 0.36, "screening": -0.01}, "alignment_and_images_included_in_r²SCAN_eV": 0.22, "reference_sites_in_r²SCAN": [{"neighbours": "4 As at 2.46 Å", "Bader_charge_e": 1.99}]}], "structure_in_r²SCAN": {"shape": "One Si lies on a 4-fold site of Al, with 4 As at 2.40 Å.", "largest_force_eV_per_Å": 0.02, "triplet_above_the_closed_shell_at_this_structure_and_k_point_eV": 2.06, "nearest_and_most_shifted_atoms": {"columns": "atom, x, y and z (Å from the defect's middle), and initial-state shift (eV; Al 2p and As 3d) from its own site in the perfect crystal, or for one of the defect's own atoms from its reference", "rows": ["Si1 0.000 0.000 0.000 –", "As2 -1.382 -1.383 1.383 +0.83", "As3 1.383 1.382 1.383 +0.83", "As4 1.383 -1.383 -1.382 +0.83", "As5 -1.383 1.383 -1.383 +0.82", "Al6 2.840 0.032 -2.839 +0.36", "Al7 -0.032 -2.840 -2.839 +0.36", "Al8 2.840 2.840 -0.032 +0.36", "Al9 -2.839 -2.840 -0.032 +0.36", "Al10 -2.839 0.032 2.841 +0.36", "Al11 -2.840 -0.032 -2.840 +0.36", "Al12 -0.032 2.840 2.841 +0.36", "Al13 -2.840 2.840 0.033 +0.36", "Al14 0.033 2.840 -2.840 +0.36", "Al15 2.841 -0.034 2.841 +0.36", "Al16 2.841 -2.841 0.034 +0.36"]}, "primitive_cell_Å": ["2.8394 -2.8394 0.0000", "-2.8394 0.0000 -2.8393", "2.8394 2.8394 0.0000"], "supercell_matrix": [[-3, -6, -3], [-3, 0, 3], [-3, 0, -3]], "nearest_image_Å": 17}, "run_times": ["r²SCAN relaxation in VASP, with core levels and a triplet's single point (216 atoms): 1,244 s on 16 vCPUs (AMD EPYC).", "r²SCAN relaxation of the perfect cell in VASP, with core levels (216 atoms): 472 s on 16 vCPUs (AMD EPYC).", "r²SCAN single point in VASP, and its Bader charges in critic2, 2 runs (216 atoms): 317 to 383 s each on 16 vCPUs (AMD EPYC).", "r²SCAN single points without a core hole and with each, in VASP, from a semilocal warm-up, 3 runs (216 atoms): 641 to 1,632 s each on 16 vCPUs (AMD EPYC).", "HSE06 single point without a core hole, in VASP, from a semilocal warm-up, 2 runs (216 atoms): 947 to 1,434 s each on 16 vCPUs (AMD EPYC, Intel Xeon).", "HSE06 single point with a core hole, in VASP, from a semilocal warm-up, 4 runs (216 atoms): 1,789 to 1,889 s each on 16 vCPUs (AMD EPYC).", "PBEsol single points without a core hole and with each, in VASP, from a semilocal warm-up, 3 runs (216 atoms): 235 to 335 s each on 16 vCPUs (AMD EPYC).", "PBEsol single point without a core hole, in VASP, from a semilocal warm-up (216 atoms): 310 s on 16 vCPUs (AMD EPYC)."]}